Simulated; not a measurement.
{"formula": "Rh14IrCu", "space_group": "Amm2", "property": "Bader charges", "method": {"name": "r²SCAN, with Bader's analysis of the density", "program": "our DFT code", "known_error": "In our tests on over 100 crystals, our DFT code's and VASP's mean charges of an element differed by 0.01 e in the median, and by about 0.3 e at most, in perchlorates, where our DFT code's match a calculation with all the electrons."}, "notes": ["Sites are numbered by element in the order of the structure's list, and are given only where an element's atoms differ by 0.05 e or more.", "A Bader charge is not an oxidation state: in a salt it's usually smaller, and in an alloy it also counts how the atoms share the space.", "Our own script averages the atoms' charges, and gives any maximum of the density on a bond between two like atoms of a non-metal or metalloid to those atoms.", "Electrons between the atoms, as in an electride, count as an atom's unless the density has a maximum there.", "The values leave out spin–orbit coupling."], "values": {"mean_charges_e": {"Rh": -0.01, "Ir": -0.22, "Cu": 0.3}, "charges_of_unlike_sites_e": {"Rh1": 0.03, "Rh2": -0.04, "Rh3": -0.01, "Rh4": 0.01, "Rh5": -0.02, "Rh6": -0.02, "Rh7": 0.0}, "mean_basin_volumes_Å3": {"Rh": 13.8, "Ir": 15.6, "Cu": 10.2}}, "structure": {"cell": {"a": 8.749, "b": 5.367, "c": 9.312}, "sites": [["Rh", "2a", 0, 0, 0.0005], ["Rh", "2a", 0, 0, 0.5], ["Rh", "4c", 0.2501, 0, 0.1664], ["Rh", "4c", 0.2524, 0, 0.6672], ["Rh", "4d", 0, 0.2499, 0.2501], ["Rh", "4e", 0.5, 0.2482, 0.5842], ["Rh", "8f", 0.2521, 0.2496, 0.9162], ["Ir", "2b", 0.5, 0, 0.8319], ["Cu", "2b", 0.5, 0, 0.333]], "relaxed_in": "r²SCAN", "starting_structure": "a calculated one from the Alexandria database"}, "ground_state": {"method": "r²SCAN", "program": "our DFT code", "energy_above_hull_meV_per_atom": 42, "magnetic_order": "none"}, "run_times": {"this_property": ["Our DFT code, r²SCAN single point with Bader charges (16 atoms, 1,080 k-points): 52 s on 16 vCPUs (AMD EPYC)."]}}